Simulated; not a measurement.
{"formula": "Mg2PtIrO8", "space_group": "Cmmm", "property": "plasma frequency and Fermi velocity", "method": {"name": "r²SCAN", "program": "The DFT code and BoltzTraP2 26.3.1", "known_error": "In our tests on 28 metals, its plasma frequencies missed the measured ones by 13% in the median and were mostly too high, most of all in the magnets Fe and FeSn, at 1.7 and 2.6 times the measured."}, "notes": ["BoltzTraP2 interpolated the bands from 610 irreducible k-points. The sums over the Fermi surface are at 300 K, without spin–orbit coupling, averaged over magnetic domains. The plasma frequency is Drude's, unscreened. All electrons are taken to have one mean free path λ, which isn't calculated. Correlations that make electrons heavier are left out.", "These are the figures of the magnetic order that is given, and can change much with that order.", "The remaining notes are on the crystal's structure and ground state.", "Without a U, r²SCAN can turn an insulating oxide or halide with moments into a metal.", "r²SCAN can give a metal moments that are too large, or that the real one lacks, and can choose the wrong order."], "caution": "The crystal's structure or ground state is in some doubt; see the notes after the results.", "values": {"plasma_frequency_eV": 1.11, "rms_fermi_velocity_1e5_m_per_s": 1.16, "resistivity_times_mean_free_path_1e-16_ohm_m2": 50.5, "lowest_plasma_frequency_eV": 0.85, "highest_plasma_frequency_eV": 1.45, "resistivity_times_mean_free_path_along_best_axis_1e-16_ohm_m2": 30.9, "resistivity_times_mean_free_path_along_worst_axis_1e-16_ohm_m2": 79.4}, "structure": {"cell": {"a": 6.42, "b": 6.58, "c": 6.187}, "sites": [["Mg", "4k", 0, 0, 0.2472], ["Pt", "2b", 0.5, 0, 0], ["Ir", "2c", 0.5, 0, 0.5], ["O", "4g", 0.2047, 0, 0], ["O", "4h", 0.2154, 0, 0.5], ["O", "8n", 0, 0.3136, 0.2547]], "relaxed_in": "r²SCAN", "starting_structure": "a calculated one from the Alexandria database"}, "ground_state": {"method": "r²SCAN", "program": "dft", "energy_above_hull_meV_per_atom": 93, "magnetic_order": "antiferromagnetic", "kind_of_order_is_decided_in_this_method": false}, "notes_on_the_results": {"notes": ["The plasma frequency is 1.45 eV along c, 0.91 along b and 0.85 along a, with a root mean square of 1.11. On their own k-mesh, these sums have 0.38 states per eV and atom at the Fermi level.", "The resistivity times λ is 30.9 × 10⁻¹⁶ Ω m² along c, 69.2 along b and 79.4 along a, with a harmonic mean of 50.5.", "The remaining notes are on the crystal's structure and ground state.", "The magnetic order is undecided, since the lowest states are too close to rank with confidence."]}, "run_times": {"this_property": ["r²SCAN single point with band energies, 6 runs (24 atoms, 320 k-points, spin-polarised): from 41 s to 69 s (both of those: bands at 305 k-points) on 16 vCPUs (AMD EPYC), summing to 5.2 min.", "BoltzTraP2, band interpolation and Boltzmann transport, 3 runs (24 atoms, 14 bands): from 3 s (88 irreducible k-points) to 5 s (610 irreducible k-points) on 4 vCPUs (Intel Xeon), summing to 12 s.", "Together these used 83 vCPU-minutes."]}}